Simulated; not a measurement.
{"material": "amorphous Si₆₃Y₃₇ oxide", "nominal_atomic_percent": {"O": 64.48, "Si": 22.38, "Y": 13.14}, "how_its_cells_were_made": "The learned potential PET-MAD-S 1.6 cooled 6 melts of about 101 atoms (starting temperature 3700 to 4200 K) at 80 to 93 K/ps, with its pressure corrected to DFT's, to 45% of their starting temperature, and then to 300 K in a few ps. VASP, in r²SCAN+rVV10 without spin, then relaxed each glass's atoms and volume at 0 K. Springs kept the hot anions from pairing. So fast a quench leaves more disorder than a real glass has, and the composition may really crystallise or unmix.", "cell": "Number 3 of 6. One cell's values scatter about the glass's.", "atoms_in_the_cell": {"O": 65, "Si": 22, "Y": 14}, "structure": {"method": "A learned potential's quench, last relaxed in r²SCAN+rVV10 by our DFT code.", "cubic_cell_side_angstrom": 11.225, "positions_angstrom": {"O": [[2.59, 3.76, 0.68], [2.95, 2.92, 9.23], [9.7, 0.64, 4.94], [4.94, 8.52, 4.77], [1.2, 7.35, 6.09], [4.44, 3.87, 3.91], [4.27, 5.63, 5.76], [10.81, 2.89, 3.64], [5.8, 0.07, 0.29], [8.0, 0.97, 7.18], [0.87, 4.4, 10.16], [7.51, 9.26, 11.01], [8.46, 0.88, 2.84], [6.1, 10.55, 3.4], [0.67, 1.54, 5.71], [3.67, 1.67, 5.3], [7.96, 7.69, 4.38], [10.45, 8.92, 6.79], [6.74, 10.98, 9.12], [2.18, 2.31, 2.56], [3.21, 0.37, 7.69], [7.42, 9.72, 6.85], [8.94, 5.48, 5.38], [3.39, 8.88, 7.94], [10.32, 2.12, 0.69], [3.46, 10.44, 9.97], [3.45, 10.43, 3.41], [2.34, 5.84, 7.86], [7.91, 6.65, 9.1], [0.94, 9.98, 5.3], [6.49, 5.51, 4.33], [9.05, 9.79, 3.51], [4.42, 1.61, 2.73], [6.25, 1.93, 4.47], [5.11, 3.24, 1.13], [5.2, 7.11, 0.28], [6.26, 4.73, 7.91], [3.4, 1.37, 0.39], [9.09, 4.54, 7.85], [0.39, 7.48, 1.57], [6.97, 5.03, 11.21], [9.62, 3.0, 5.99], [5.36, 7.12, 8.49], [8.94, 2.92, 9.85], [11.06, 6.59, 8.34], [10.66, 7.91, 4.27], [9.39, 10.45, 8.59], [1.1, 10.24, 8.5], [1.74, 9.72, 1.13], [9.79, 7.18, 10.84], [1.34, 8.05, 10.31], [6.1, 2.77, 9.97], [10.32, 5.16, 1.08], [11.21, 0.11, 2.81], [8.35, 0.54, 11.08], [4.41, 6.23, 2.91], [3.61, 5.17, 9.94], [5.05, 2.18, 7.48], [2.86, 7.3, 0.95], [9.1, 7.41, 2.11], [0.15, 4.93, 6.42], [4.75, 8.74, 2.14], [5.27, 10.99, 6.21], [7.63, 2.74, 0.88], [6.99, 6.88, 6.58]], "Si": [[4.35, 7.23, 1.64], [9.79, 4.57, 6.41], [4.72, 2.32, 4.17], [7.93, 10.77, 7.97], [2.71, 10.21, 8.54], [1.52, 8.22, 0.69], [4.81, 9.57, 3.6], [6.71, 6.28, 8.1], [4.85, 5.41, 4.29], [7.59, 6.34, 5.17], [8.91, 2.07, 0.01], [6.37, 3.59, 0.14], [7.13, 10.75, 10.72], [3.48, 2.55, 1.51], [9.25, 8.19, 3.56], [0.93, 6.18, 7.19], [0.23, 8.53, 5.57], [2.45, 4.07, 10.28], [4.34, 0.98, 6.65], [10.26, 6.76, 1.13], [10.56, 2.14, 4.99], [9.73, 0.05, 3.32]], "Y": [[0.39, 3.39, 1.7], [7.49, 2.91, 8.19], [7.3, 0.07, 5.12], [10.07, 5.05, 9.79], [1.77, 0.49, 3.94], [10.67, 8.57, 9.09], [7.37, 7.14, 11.15], [5.34, 8.72, 6.8], [4.05, 4.47, 7.68], [3.65, 10.55, 1.01], [11.0, 11.07, 6.94], [6.54, 1.22, 2.12], [3.46, 7.25, 9.69], [4.41, 1.34, 9.67]]}}, "density": {"method": "The volume that VASP's r²SCAN+rVV10 gave after the learned potential's quench.", "known_error": "It was 4% from the measured density (root mean square) in 45 oxide glasses and dense films.", "g_per_cm3": 3.41}, "thermal_conductivity": {"method": "Calculated by the harmonic theory of Allen and Feldman, in r²SCAN+rVV10 without spin, by our plane-wave PAW DFT code. That relaxed the cell's atoms again at its volume, to 0.003 eV/Å, and found its force constants by perturbation theory, at 500 eV and Γ. They were interpolated to 4×4×4 wavevectors, with the long-ranged forces of the Born charges. A mode's diffusivity sums its couplings to the others by the heat flux, and we gave that sum's delta function a Gaussian's standard deviation of 1.3 meV, which is four spacings of the lower half of the modes. The modes have Bose–Einstein statistics, and the structure is frozen at every temperature. Anharmonicity, the long free paths of sound waves, any electrons' heat and a film's interfaces are left out.", "known_error": "It usually reads low, and it failed its check on films. For about 55 bulk oxide glasses at room temperature, it gave a median 0.8 of the measured value, and 0.65 to 1.1 for eight in ten. About a quarter of those were measured as diffusivities, which we multiplied by our own heat capacities. For 19 oxide and nitride films the median was 0.8 too, but that range was 0.5 to 1.6, and it predicted the changes between one laboratory's films no better than assuming none. In–Zn and In–Ga–Zn oxides read 0.45 to 0.75, and no oxide of Hf or Zr could be checked. Other temperatures are nearly unchecked, and the cold values can be much lower still, as Si₃N₄'s was at 100 K.", "at_300_k_w_per_m_k": 0.728, "along_x_y_and_z_at_300_k_w_per_m_k": [0.661, 0.788, 0.736], "by_temperature_w_per_m_k": {"100 K": 0.415, "150 K": 0.543, "200 K": 0.626, "250 K": 0.685, "300 K": 0.728, "400 K": 0.789, "500 K": 0.826, "600 K": 0.851}}, "dielectric_response": {"method": "Perturbation theory in r²SCAN+rVV10 by our DFT code, on a shifted 2×2×2 mesh, with the ions' part from the harmonic modes at Γ. One soft mode can dominate that part in a cell.", "known_error": "These weren't themselves checked against measurements. In 356 oxide cells both constants were a median 2% above those of a method in VASP, whose static constant erred by about 25% against measured oxides. That one was 1.6 to 1.8 times too high for five of nine films with much La or Zr, and only 0.4 to 0.6 of the four highest measured constants, those of Nb₂O₅, SrTa₂O₆, LaLuO₃ and a bismuth borate.", "electronic_dielectric_constant": 2.78, "static_dielectric_constant": 8.49, "mean_born_charges_e": {"O": -1.87, "Si": 3.24, "Y": 3.6}}, "run_times": ["r²SCAN+rVV10 relaxation, perturbation theory with a field and Allen–Feldman sums in our DFT code (101 atoms): 496 s on 16 vCPUs (AMD EPYC)."]}